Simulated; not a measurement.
{"formula": "La2Ni5Zn5", "space_group": "Pmmm", "property": "optical response and colour of a metal", "method": {"name": "r²SCAN", "program": "dft", "known_error": "In our tests on 21 metals, its reflectance near 633 nm missed the measured one by 4 percentage points in the median, but by 19 to 28 in copper, TiN and AuAl₂, and in an earlier test by 38 in VN."}, "notes": ["The spectrum is that of independent particles, without local fields or spin–orbit coupling. The free electrons' damping isn't calculated, but taken as 0.1 eV. The transitions between bands are smeared by 0.1 eV, and their lifetimes, which would smooth peaks and dips, are left out.", "A reflectance is a flat surface's at normal incidence, and the colour is that of its mirror reflection in daylight. They and ε are means over polarisations. The film is free-standing and has that mean ε, and the sunlight is AM1.5G. The sphere is far smaller than the wavelength, and a value for a range is a mean over photon energy.", "r²SCAN misplaces the f levels of La, so the transitions from or to them are unreliable.", "The lowest plasmon is taken as the first energy at which ε₁ rises through zero with an ε₂ under 2, or under 5 if that zero is sharp. The strongest peak of energy loss can lie far higher. Over 8 eV ε₁ often grazes zero, so the plasmon can be many eV wide, and another zero could have counted. Its energy hasn't been tested against measurement."], "structure": {"cell": {"a": 4.039, "b": 5.217, "c": 8.956}, "sites": [["La", "1a", 0, 0, 0], ["La", "1g", 0, 0.5, 0.5], ["Ni", "1d", 0.5, 0, 0.5], ["Ni", "2q", 0, 0, 0.3412], ["Ni", "2r", 0, 0.5, 0.1659], ["Zn", "1f", 0.5, 0.5, 0], ["Zn", "4v", 0.5, 0.2461, 0.256]], "relaxed_in": "r²SCAN", "starting_structure": "a calculated one from the Open Quantum Materials Database"}, "values": {"unscreened_plasma_energy_of_free_electrons_eV": 3.96, "least_unscreened_plasma_energy_over_polarisations_eV": 3.32, "polarisation_of_plasmon_and_onset": "along a", "lowest_plasmon_eV": 12.5, "interband_onset_eV": null, "reflectance_percent": {"450 nm": 55, "550 nm": 57, "633 nm": 60, "650 nm": 60}, "permittivity_at_633_nm": {"ε1": -6.2, "ε2": 17}, "interband_ε2": {"0.5 eV": 89, "0.75 eV": 47, "1 eV": 32, "1.25 eV": 25, "1.5 eV": 20, "2 eV": 17, "3 eV": 9.0, "5 eV": 6.4}, "plasmonic_quality_−ε1/ε2_at_633_nm": 0.36, "colour_CIELAB": {"L*": 80, "a*": 1, "b*": 4, "C*": 4}, "sunlight_absorbed_by_an_opaque_piece_percent": 36, "daylight_through_a_10_nm_film_percent": 28, "width_of_hyperbolic_range_eV": 0.0, "absorption_of_a_small_sphere_in_water_um2_per_um3": {"400 to 700 nm": 21, "700 to 1350 nm": 5.2}, "mean_interband_ε2_from_800_to_2500_nm": 37}, "ground_state": {"method": "r²SCAN", "program": "dft", "energy_above_hull_meV_per_atom": 31, "magnetic_order": "none"}, "notes_on_the_results": {"notes": ["The free electrons' plasma energy is 3.96 eV (4.8 along a, 3.3 along b and 3.5 along c). The plasmon is given for light polarised along a, where the crystal conducts best. That polarisation's ε₁ first rises through zero at 6.22 eV, but with an ε₂ of 2.8 that is too damped to count as a plasmon. With such a loss a zero counts only if its width is under a fifth of its energy, and this one's width is 2.25 eV. The lowest zero that is sharp, or has little loss, is the plasmon at 12.50 eV.", "For light polarised along a, the ε₂ of the transitions between bands is already over 1 at 0.3 eV, the lowest energy that is looked at, so no onset is given. A clear window, in which it stays under 1 just above the plasmon, is looked for only where the plasmon lies under 5 eV.", "At 633 nm, depending on the polarisation, it reflects 63% along a, 56% along b and 61% along c, a contrast of 7 points.", "The absorption of a small sphere of it in water has no strong, clear peak between 0.5 and 5 eV, but rises to 83 μm² per μm³ by 5 eV. The sphere's plasmon needs ε₁ near −3.5 and a small ε₂.", "From 6.23 eV to 7.58 eV, ε₁ is negative for one polarisation and positive for another, and that is the widest of several such stretches. But to count as hyperbolic it has to be larger in size than ε₂ in both, and no such range is 0.05 eV wide. Within that stretch it comes nearest at 6.68 eV, where ε is 0.68 + 3.5i along a, −1.4 + 5.1i along b and −0.67 + 5.0i along c."]}, "run_times": {"this_property": ["r²SCAN single point with independent-particle optics (12 atoms, 336 k-points, 168-point k-mesh for the optics, 195 bands, k·p interpolation between the k-points): 3.6 min on 4 vCPUs (AMD EPYC)."]}}